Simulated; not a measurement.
{"formula": "NiAl", "space_group": "Pm-3m", "property": "the elastic constants, and the bulk, shear and Young's moduli", "method": {"name": "small strains, starting from the crystal as relaxed in vdW-DF2", "program": "VASP 6.6.1", "run_in": "vdW-DF2", "as_run": ["VASP strained the relaxed crystal, in vdW-DF2."], "in_general": "The cell is strained slightly along each independent direction, its atoms are relaxed, and the elastic constants are read from the stresses, in the ground state's own method and magnetic order. The moduli are Hill's means for a dense polycrystal at 0 K. They say how a perfect crystal gives at first, and nothing of when it yields or breaks. Our DFT code, VASP or ABINIT gives the forces and stresses, and our own scripts fit the constants to them. Outside our DFT code they also relax the atoms, and they correct VASP's stress for its cutoff."}, "notes": ["VASP strained the relaxed crystal, in vdW-DF2."], "caution": "Some of these results are doubtful; see the notes after them.", "structure": {"cell": {"a": 2.936}, "sites": [["Ni", "1a", 0, 0, 0], ["Al", "1b", 0.5, 0.5, 0.5]], "relaxed_in": "vdW-DF2", "starting_structure": "a measured one from the Crystallography Open Database"}, "values": {"bulk_modulus_in_GPa": 142, "shear_modulus_in_GPa": 59, "Young's_modulus_in_GPa": 155}, "notes_on_the_results": {"notes": ["Elastic constants in GPa (atoms relaxed under strains of about 2%): C₁₁ = 180, C₁₂ = 123, C₄₄ = 94.1.", "A polycrystal, by Hill's mean: bulk modulus 142 GPa, shear modulus 58.7 GPa, Young's modulus 155 GPa, Poisson's ratio 0.32. The crystal is so anisotropic that the mean is only a rough guide, since Reuss's and Voigt's bounds put the shear modulus between 49.5 and 68.0 GPa."]}, "run_times": {"this_calculation": ["The learned potential PET-OMat, finite-difference Hessian to precondition DFT's relaxation, 2 runs (2 atoms): 1 s each on 4 vCPUs (Intel Xeon).", "VASP, vdW-DF2 relaxation in a fixed cell for the elastic constants, 2 runs (2 atoms, 28×28×28 k-mesh, 1 step): 3.1 to 3.3 min each on 16 vCPUs.", "Together these used 1.7 vCPU-hours."]}}